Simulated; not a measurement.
{"material": "amorphous La₀.₈Sm₀.₂O₁.₅ on 4H-SiC", "family": "amorphous insulators on GaN and silicon carbide", "design": {"channel": "4H-SiC", "host": "La", "guest": "Sm", "share": 0.2, "nitrogen": 0}, "what": "one periodic stack of partly crystallised La₀.₈Sm₀.₂O₁.₅ and 4H-SiC(0001), with two interfaces", "formula": "La27Sm7C120H24O63Si120", "method": "Quenched from the melt with the learned potential PET-MAD, and partly relaxed in r²SCAN (our DFT code) with the channel's inner planes held. The barriers use this stack's line-up, HSE06 edges for the channel, and dielectric-dependent PBE0 edges for the vibrating glass. The channel is two mirrored halves, whose backs are capped with hydrogen and face each other across a gap.", "check_against_measurements": {"summary": "Barriers for holes were compared with 18 photoemission values from three groups, mostly of simple oxides on GaN. A change of insulator within one group's values was 0.63 eV off, against 1.03 eV for predicting no change, but among the metal oxides alone it was hardly better than predicting no change. Barriers for electrons failed the same check (1.6 eV off, no better than no change), and oxynitrides, the interface's own dipole and the other properties are unchecked.", "properties": {"barrier for holes": {"bar": "missed, with an error in a change of 0.63 eV, where 0.5 was allowed and predicting no change gives 1.03", "least_change_taken_as_resolved": "0.65 eV"}}, "failed": {"barrier for electrons": "an error in a change of 1.63 eV, against a bar of 0.50 and 1.60 for predicting no change"}}, "known_limit": "Against 12 measured cases on GaN and SiC, ten of this method's conduction edges were within about 0.8 eV, as often high as low. MgO's was about 3 eV too low, and that of an oxide of Al and Ti 1.5 eV too high. So a change in the barrier for electrons between insulators was no better than predicting none. Where our DFT code holds a lanthanide's 4f shell in the core, it uses pslibrary's PAW files with an added f projector. That projector was set by agreement with VASP, so a repeat in VASP isn't wholly independent.", "caveats": ["The learned potential treated Sm as Y. DFT has Sm with its 4f shell in the core, so the edges leave out any 4f levels.", "By our own rule, a cell is partly crystallised if its cations' strongest Bragg peak is over half a perfect crystal's. Glassy ones have 0.15 to 0.4 of it, and some lie between.", "The hybrid's gaps of these glasses can miss those of real films by about 2 eV either way. Silica's is 9.9 eV against a measured 8.9 (Afanas'ev and Stesmans, 2000), and MgO's barriers on GaN are 2.3 eV for holes and 0.1 for electrons, against a measured 1.2 and 2.8 (Supardan and colleagues, 2019)."], "caution": "Some of these results are doubtful; see the notes after them.", "quench_ps": 13.8, "partly_crystallised": true, "strongest_bragg_peak_of_the_cations": 0.562, "barriers_ev": {"electrons": 0.553, "holes": 1.58}, "r2scan_gap_at_one_k_point_ev": 1.532, "largest_force_left_ev_angstrom": 0.279, "structure_from_learned_potential": {"lattice_angstrom": [[9.228, 5.328, 0.0], [-9.228, 5.328, 0.0], [0.0, 0.0, 46.082]], "sites_fractional": [["Si", 0.0033, 0.5025, 0.5962], ["Si", 0.1661, 0.8343, 0.595], ["Si", 0.998, 0.0031, 0.5945], ["Si", 0.1688, 0.3344, 0.5912], ["Si", 0.3359, 0.6675, 0.5952], ["Si", 0.3307, 0.1634, 0.5949], ["Si", 0.4986, 0.498, 0.5959], ["Si", 0.6675, 0.8381, 0.5958], ["Si", 0.4965, 0.9967, 0.5964], ["Si", 0.6683, 0.3334, 0.5966], ["Si", 0.8337, 0.6709, 0.5957], ["Si", 0.8409, 0.1715, 0.5948], ["C", 0.1681, 0.6675, 0.5816], ["C", 0.3333, 0.9993, 0.581], ["C", 0.1669, 0.1665, 0.5801], ["C", 0.3362, 0.5021, 0.5806], ["C", 0.4999, 0.834, 0.5811], ["C", 0.5005, 0.3322, 0.5821], ["C", 0.6652, 0.6676, 0.582], ["C", 0.8329, 0.0022, 0.5806], ["C", 0.6675, 0.1659, 0.5827], ["C", 0.8347, 0.5015, 0.5823], ["C", 0.0001, 0.8357, 0.5812], ["C", 0.0024, 0.3378, 0.5802], ["Si", 0.1667, 0.6668, 0.5405], ["Si", 0.3335, 0.9997, 0.5403], ["Si", 0.1667, 0.1666, 0.5396], ["Si", 0.3339, 0.5003, 0.5398], ["Si", 0.4999, 0.8336, 0.5405], ["Si", 0.5004, 0.3333, 0.5407], ["Si", 0.6662, 0.6668, 0.5408], ["Si", 0.8327, 0.0, 0.5401], ["Si", 0.6664, 0.1663, 0.541], ["Si", 0.8335, 0.5002, 0.5409], ["Si", 0.9999, 0.8336, 0.5404], ["Si", 0.0005, 0.3342, 0.5397], ["C", 0.1667, 0.5, 0.5265], ["C", 0.3333, 0.8333, 0.5265], ["C", 0.1667, 1.0, 0.5265], ["C", 0.3333, 0.3333, 0.5265], ["C", 0.5, 0.6667, 0.5265], ["C", 0.5, 0.1667, 0.5265], ["C", 0.6667, 0.5, 0.5265], ["C", 0.8333, 0.8333, 0.5265], ["C", 0.6667, 1.0, 0.5265], ["C", 0.8333, 0.3333, 0.5265], ["C", 0.0, 0.6667, 0.5265], ["C", 0.0, 0.1667, 0.5265], ["Si", 0.1667, 0.5, 0.4854], ["Si", 0.3333, 0.8333, 0.4854], ["Si", 0.1667, 1.0, 0.4854], ["Si", 0.3333, 0.3333, 0.4854], ["Si", 0.5, 0.6667, 0.4854], ["Si", 0.5, 0.1667, 0.4854], ["Si", 0.6667, 0.5, 0.4854], ["Si", 0.8333, 0.8333, 0.4854], ["Si", 0.6667, 1.0, 0.4854], ["Si", 0.8333, 0.3333, 0.4854], ["Si", 0.0, 0.6667, 0.4854], ["Si", 0.0, 0.1667, 0.4854], ["C", 0.1667, 0.6667, 0.4717], ["C", 0.3333, 0.0, 0.4717], ["C", 0.1667, 0.1667, 0.4717], ["C", 0.3333, 0.5, 0.4717], ["C", 0.5, 0.8333, 0.4717], ["C", 0.5, 0.3333, 0.4717], ["C", 0.6667, 0.6667, 0.4717], ["C", 0.8333, 0.0, 0.4717], ["C", 0.6667, 0.1667, 0.4717], ["C", 0.8333, 0.5, 0.4717], ["C", 0.0, 0.8333, 0.4717], ["C", 0.0, 0.3333, 0.4717], ["Si", 0.1667, 0.6667, 0.4308], ["Si", 0.3333, 0.0, 0.4308], ["Si", 0.1667, 0.1667, 0.4308], ["Si", 0.3333, 0.5, 0.4308], ["Si", 0.5, 0.8333, 0.4308], ["Si", 0.5, 0.3333, 0.4308], ["Si", 0.6667, 0.6667, 0.4308], ["Si", 0.8333, 0.0, 0.4308], ["Si", 0.6667, 0.1667, 0.4308], ["Si", 0.8333, 0.5, 0.4308], ["Si", 0.0, 0.8333, 0.4308], ["Si", 0.0, 0.3333, 0.4308], ["C", 1.0, 0.5, 0.4172], ["C", 0.1667, 0.8333, 0.4172], ["C", 0.0, 0.0, 0.4172], ["C", 0.1667, 0.3333, 0.4172], ["C", 0.3333, 0.6667, 0.4172], ["C", 0.3333, 0.1667, 0.4172], ["C", 0.5, 0.5, 0.4172], ["C", 0.6667, 0.8333, 0.4172], ["C", 0.5, 1.0, 0.4172], ["C", 0.6667, 0.3333, 0.4172], ["C", 0.8333, 0.6667, 0.4172], ["C", 0.8333, 0.1667, 0.4172], ["Si", 1.0, 0.5, 0.3761], ["Si", 0.1667, 0.8333, 0.3761], ["Si", 0.0, 0.0, 0.3761], ["Si", 0.1667, 0.3333, 0.3761], ["Si", 0.3333, 0.6667, 0.3761], ["Si", 0.3333, 0.1667, 0.3761], ["Si", 0.5, 0.5, 0.3761], ["Si", 0.6667, 0.8333, 0.3761], ["Si", 0.5, 1.0, 0.3761], ["Si", 0.6667, 0.3333, 0.3761], ["Si", 0.8333, 0.6667, 0.3761], ["Si", 0.8333, 0.1667, 0.3761], ["C", 0.1667, 0.6667, 0.3624], ["C", 0.3333, 0.0, 0.3624], ["C", 0.1667, 0.1667, 0.3624], ["C", 0.3333, 0.5, 0.3624], ["C", 0.5, 0.8333, 0.3624], ["C", 0.5, 0.3333, 0.3624], ["C", 0.6667, 0.6667, 0.3624], ["C", 0.8333, 0.0, 0.3624], ["C", 0.6667, 0.1667, 0.3624], ["C", 0.8333, 0.5, 0.3624], ["C", 0.0, 0.8333, 0.3624], ["C", 0.0, 0.3333, 0.3624], ["H", 0.1667, 0.6667, 0.3392], ["H", 0.3333, 0.0, 0.3392], ["H", 0.1667, 0.1667, 0.3392], ["H", 0.3333, 0.5, 0.3392], ["H", 0.5, 0.8333, 0.3392], ["H", 0.5, 0.3333, 0.3392], ["H", 0.6667, 0.6667, 0.3392], ["H", 0.8333, 0.0, 0.3392], ["H", 0.6667, 0.1667, 0.3392], ["H", 0.8333, 0.5, 0.3392], ["H", 0.0, 0.8333, 0.3392], ["H", 0.0, 0.3333, 0.3392], ["Si", 0.0039, 0.5021, 0.9998], ["Si", 0.1646, 0.833, 0.0043], ["Si", 0.9984, 0.9975, 0.9999], ["Si", 0.1672, 0.3381, 0.001], ["Si", 0.3352, 0.6761, 0.9999], ["Si", 0.3307, 0.1663, 0.9988], ["Si", 0.4975, 0.5029, 0.9976], ["Si", 0.666, 0.8387, 0.9985], ["Si", 0.5009, 0.004, 0.0001], ["Si", 0.6645, 0.3343, 0.9982], ["Si", 0.8316, 0.6632, 0.0005], ["Si", 0.8376, 0.1707, 0.9992], ["C", 0.1667, 0.6678, 0.0149], ["C", 0.3333, 0.0024, 0.0141], ["C", 0.1653, 0.1671, 0.0132], ["C", 0.3343, 0.5059, 0.0132], ["C", 0.5018, 0.8383, 0.0139], ["C", 0.4977, 0.3347, 0.0124], ["C", 0.6654, 0.669, 0.0125], ["C", 0.8341, 0.002, 0.0133], ["C", 0.669, 0.1699, 0.0129], ["C", 0.8335, 0.4981, 0.0134], ["C", 0.9972, 0.8325, 0.0145], ["C", 0.0005, 0.3355, 0.0143], ["Si", 0.1666, 0.6666, 0.0553], ["Si", 0.3334, 0.0005, 0.055], ["Si", 0.1666, 0.1668, 0.0544], ["Si", 0.3341, 0.5013, 0.0542], ["Si", 0.5007, 0.8342, 0.0545], ["Si", 0.4996, 0.3338, 0.0538], ["Si", 0.6658, 0.6668, 0.0539], ["Si", 0.8333, 0.0003, 0.0543], ["Si", 0.6674, 0.1675, 0.0541], ["Si", 0.8329, 0.4989, 0.0543], ["Si", 0.9994, 0.8331, 0.0552], ["Si", 0.9996, 0.3335, 0.0548], ["C", 0.1667, 0.5, 0.0682], ["C", 0.3333, 0.8333, 0.0682], ["C", 0.1667, 1.0, 0.0682], ["C", 0.3333, 0.3333, 0.0682], ["C", 0.5, 0.6667, 0.0682], ["C", 0.5, 0.1667, 0.0682], ["C", 0.6667, 0.5, 0.0682], ["C", 0.8333, 0.8333, 0.0682], ["C", 0.6667, 1.0, 0.0682], ["C", 0.8333, 0.3333, 0.0682], ["C", 0.0, 0.6667, 0.0682], ["C", 0.0, 0.1667, 0.0682], ["Si", 0.1667, 0.5, 0.1093], ["Si", 0.3333, 0.8333, 0.1093], ["Si", 0.1667, 1.0, 0.1093], ["Si", 0.3333, 0.3333, 0.1093], ["Si", 0.5, 0.6667, 0.1093], ["Si", 0.5, 0.1667, 0.1093], ["Si", 0.6667, 0.5, 0.1093], ["Si", 0.8333, 0.8333, 0.1093], ["Si", 0.6667, 1.0, 0.1093], ["Si", 0.8333, 0.3333, 0.1093], ["Si", 0.0, 0.6667, 0.1093], ["Si", 0.0, 0.1667, 0.1093], ["C", 0.1667, 0.6667, 0.123], ["C", 0.3333, 0.0, 0.123], ["C", 0.1667, 0.1667, 0.123], ["C", 0.3333, 0.5, 0.123], ["C", 0.5, 0.8333, 0.123], ["C", 0.5, 0.3333, 0.123], ["C", 0.6667, 0.6667, 0.123], ["C", 0.8333, 0.0, 0.123], ["C", 0.6667, 0.1667, 0.123], ["C", 0.8333, 0.5, 0.123], ["C", 0.0, 0.8333, 0.123], ["C", 0.0, 0.3333, 0.123], ["Si", 0.1667, 0.6667, 0.1639], ["Si", 0.3333, 0.0, 0.1639], ["Si", 0.1667, 0.1667, 0.1639], ["Si", 0.3333, 0.5, 0.1639], ["Si", 0.5, 0.8333, 0.1639], ["Si", 0.5, 0.3333, 0.1639], ["Si", 0.6667, 0.6667, 0.1639], ["Si", 0.8333, 0.0, 0.1639], ["Si", 0.6667, 0.1667, 0.1639], ["Si", 0.8333, 0.5, 0.1639], ["Si", 0.0, 0.8333, 0.1639], ["Si", 0.0, 0.3333, 0.1639], ["C", 1.0, 0.5, 0.1775], ["C", 0.1667, 0.8333, 0.1775], ["C", 0.0, 0.0, 0.1775], ["C", 0.1667, 0.3333, 0.1775], ["C", 0.3333, 0.6667, 0.1775], ["C", 0.3333, 0.1667, 0.1775], ["C", 0.5, 0.5, 0.1775], ["C", 0.6667, 0.8333, 0.1775], ["C", 0.5, 1.0, 0.1775], ["C", 0.6667, 0.3333, 0.1775], ["C", 0.8333, 0.6667, 0.1775], ["C", 0.8333, 0.1667, 0.1775], ["Si", 1.0, 0.5, 0.2186], ["Si", 0.1667, 0.8333, 0.2186], ["Si", 0.0, 0.0, 0.2186], ["Si", 0.1667, 0.3333, 0.2186], ["Si", 0.3333, 0.6667, 0.2186], ["Si", 0.3333, 0.1667, 0.2186], ["Si", 0.5, 0.5, 0.2186], ["Si", 0.6667, 0.8333, 0.2186], ["Si", 0.5, 1.0, 0.2186], ["Si", 0.6667, 0.3333, 0.2186], ["Si", 0.8333, 0.6667, 0.2186], ["Si", 0.8333, 0.1667, 0.2186], ["C", 0.1667, 0.6667, 0.2322], ["C", 0.3333, 0.0, 0.2322], ["C", 0.1667, 0.1667, 0.2322], ["C", 0.3333, 0.5, 0.2322], ["C", 0.5, 0.8333, 0.2322], ["C", 0.5, 0.3333, 0.2322], ["C", 0.6667, 0.6667, 0.2322], ["C", 0.8333, 0.0, 0.2322], ["C", 0.6667, 0.1667, 0.2322], ["C", 0.8333, 0.5, 0.2322], ["C", 0.0, 0.8333, 0.2322], ["C", 0.0, 0.3333, 0.2322], ["H", 0.1667, 0.6667, 0.2555], ["H", 0.3333, 0.0, 0.2555], ["H", 0.1667, 0.1667, 0.2555], ["H", 0.3333, 0.5, 0.2555], ["H", 0.5, 0.8333, 0.2555], ["H", 0.5, 0.3333, 0.2555], ["H", 0.6667, 0.6667, 0.2555], ["H", 0.8333, 0.0, 0.2555], ["H", 0.6667, 0.1667, 0.2555], ["H", 0.8333, 0.5, 0.2555], ["H", 0.0, 0.8333, 0.2555], ["H", 0.0, 0.3333, 0.2555], ["La", 0.4705, 0.2985, 0.6656], ["O", 0.6424, 0.3221, 0.7647], ["O", 0.4344, 0.2799, 0.717], ["O", 0.6122, 0.4934, 0.8104], ["Sm", 0.6605, 0.0543, 0.9317], ["La", 0.0454, 0.0027, 0.796], ["O", 0.0105, 0.4993, 0.6318], ["O", 0.045, 0.7756, 0.7889], ["La", 0.4788, 0.0927, 0.7292], ["La", 0.852, 0.5381, 0.664], ["O", 0.488, 0.502, 0.9623], ["La", 0.5702, 0.6914, 0.8015], ["La", 0.1159, 0.3639, 0.6581], ["O", 0.0176, 0.1624, 0.7671], ["O", 0.6669, 0.8494, 0.6308], ["O", 0.4944, 0.0111, 0.9651], ["O", 0.0156, 0.9555, 0.8481], ["O", 0.636, 0.5582, 0.6851], ["La", 0.2091, 0.1979, 0.8655], ["O", 0.6866, 0.281, 0.6948], ["La", 0.0873, 0.797, 0.7323], ["Sm", 0.5404, 0.6781, 0.6616], ["O", 0.8373, 0.6579, 0.9657], ["O", 0.0036, 0.7647, 0.9153], ["La", 0.4776, 0.0758, 0.8668], ["La", 0.6194, 0.4991, 0.7335], ["O", 0.0328, 0.2514, 0.848], ["Sm", 0.0289, 0.1589, 0.9373], ["O", 0.6706, 0.3328, 0.6322], ["O", 0.3295, 0.6966, 0.9652], ["O", 0.9382, 0.2337, 0.6938], ["O", 0.8358, 0.678, 0.6309], ["La", 0.2657, 0.9201, 0.937], ["O", 0.163, 0.3419, 0.9658], ["O", 0.839, 0.0158, 0.9094], ["La", 0.2979, 0.854, 0.7973], ["O", 0.3249, 0.8335, 0.7451], ["Sm", 0.2905, 0.7914, 0.6626], ["La", 0.1974, 0.2196, 0.7292], ["La", 0.8975, 0.3461, 0.863], ["O", 0.456, 0.9339, 0.9073], ["O", 0.6435, 0.7204, 0.8526], ["La", 0.6941, 0.0954, 0.6628], ["O", 0.1655, 0.8335, 0.6303], ["O", 0.3386, 0.6529, 0.7959], ["O", 0.3158, 0.1509, 0.6298], ["La", 0.1142, 0.9819, 0.664], ["O", 0.7033, 0.0969, 0.7487], ["O", 0.3731, 0.4164, 0.7637], ["O", 0.9, 0.3532, 0.8028], ["O", 0.025, 0.51, 0.9648], ["Sm", 0.6481, 0.5209, 0.8599], ["Sm", 0.7114, 0.1307, 0.7972], ["O", 0.9963, 0.9831, 0.9644], ["O", 0.0564, 0.5107, 0.9001], ["La", 0.8593, 0.489, 0.93], ["O", 0.4839, 0.4896, 0.6313], ["O", 0.0113, 0.958, 0.7168], ["O", 0.7049, 0.1161, 0.8467], ["O", 0.8708, 0.1922, 0.6297], ["O", 0.8509, 0.1743, 0.9635], ["La", 0.4654, 0.3298, 0.9277], ["La", 0.8423, 0.5306, 0.7936], ["O", 0.3212, 0.6004, 0.6862], ["O", 0.6601, 0.3366, 0.963], ["O", 0.1218, 0.4626, 0.7476], ["La", 0.3542, 0.6359, 0.7362], ["O", 0.2397, 0.22, 0.8147], ["O", 0.2652, 0.0727, 0.763], ["O", 0.6164, 0.8821, 0.6926], ["La", 0.2354, 0.529, 0.9303], ["La", 0.0607, 0.7788, 0.8679], ["O", 0.226, 0.3146, 0.911], ["O", 0.3379, 0.9951, 0.6875], ["O", 0.4692, 0.3061, 0.8696], ["O", 0.2676, 0.0509, 0.8985], ["O", 0.277, 0.8694, 0.8465], ["Sm", 0.4386, 0.2686, 0.7906], ["O", 0.7187, 0.2504, 0.9037], ["O", 0.4864, 0.9852, 0.6319], ["O", 0.6746, 0.5413, 0.9082], ["La", 0.7857, 0.7743, 0.9308], ["O", 0.4895, 0.0915, 0.8073], ["O", 0.8736, 0.5729, 0.74], ["La", 0.782, 0.9453, 0.73], ["O", 0.321, 0.1503, 0.9634], ["O", 0.3407, 0.6614, 0.6305], ["La", 0.1469, 0.3806, 0.7948], ["O", 0.6669, 0.8526, 0.9633], ["O", 0.7597, 0.9441, 0.8038], ["La", 0.8758, 0.3384, 0.7314], ["O", 0.864, 0.5513, 0.8486], ["O", 0.6232, 0.7195, 0.7508], ["O", 0.2183, 0.2382, 0.6781], ["O", 0.0755, 0.7074, 0.6861], ["La", 0.8023, 0.9679, 0.8562], ["O", 0.9986, 0.0179, 0.6291]]}, "structure_after_r2scan": {"lattice_angstrom": [[9.228, 5.328, 0.0], [-9.228, 5.328, 0.0], [0.0, 0.0, 46.082]], "sites_fractional": [["Si", 0.0048, 0.5032, 0.5966], ["Si", 0.1672, 0.8335, 0.5945], ["Si", 0.9977, 0.0039, 0.5948], ["Si", 0.1692, 0.3336, 0.5847], ["Si", 0.3369, 0.6683, 0.5943], ["Si", 0.3324, 0.162, 0.5945], ["Si", 0.4982, 0.4928, 0.5954], ["Si", 0.667, 0.8366, 0.5957], ["Si", 0.4964, 0.9957, 0.5954], ["Si", 0.6678, 0.3318, 0.5963], ["Si", 0.8338, 0.6703, 0.5963], ["Si", 0.8368, 0.1673, 0.5945], ["C", 0.1683, 0.6666, 0.5813], ["C", 0.3331, 0.9983, 0.5805], ["C", 0.1676, 0.1659, 0.5799], ["C", 0.3362, 0.5008, 0.5803], ["C", 0.5009, 0.8335, 0.5806], ["C", 0.5007, 0.3299, 0.5814], ["C", 0.6645, 0.6655, 0.5824], ["C", 0.8328, 0.0007, 0.5806], ["C", 0.6673, 0.1653, 0.5822], ["C", 0.8355, 0.5012, 0.5828], ["C", 0.0002, 0.8361, 0.5817], ["C", 0.0019, 0.3358, 0.5806], ["Si", 0.1667, 0.6671, 0.5405], ["Si", 0.3339, 0.9996, 0.5401], ["Si", 0.1668, 0.1655, 0.5388], ["Si", 0.3348, 0.5011, 0.5389], ["Si", 0.5002, 0.8339, 0.5403], ["Si", 0.501, 0.3326, 0.5405], ["Si", 0.6665, 0.6663, 0.541], ["Si", 0.8322, 0.9991, 0.5402], ["Si", 0.666, 0.1656, 0.5408], ["Si", 0.8339, 0.5007, 0.5412], ["Si", 0.9994, 0.8335, 0.5407], ["Si", 0.9994, 0.334, 0.5391], ["C", 0.1667, 0.5, 0.5265], ["C", 0.3333, 0.8333, 0.5265], ["C", 0.1667, 1.0, 0.5265], ["C", 0.3333, 0.3333, 0.5265], ["C", 0.5, 0.6667, 0.5265], ["C", 0.5, 0.1667, 0.5265], ["C", 0.6667, 0.5, 0.5265], ["C", 0.8333, 0.8333, 0.5265], ["C", 0.6667, 1.0, 0.5265], ["C", 0.8333, 0.3333, 0.5265], ["C", 0.0, 0.6667, 0.5265], ["C", 0.0, 0.1667, 0.5265], ["Si", 0.1667, 0.5, 0.4854], ["Si", 0.3333, 0.8333, 0.4854], ["Si", 0.1667, 1.0, 0.4854], ["Si", 0.3333, 0.3333, 0.4854], ["Si", 0.5, 0.6667, 0.4854], ["Si", 0.5, 0.1667, 0.4854], ["Si", 0.6667, 0.5, 0.4854], ["Si", 0.8333, 0.8333, 0.4854], ["Si", 0.6667, 1.0, 0.4854], ["Si", 0.8333, 0.3333, 0.4854], ["Si", 0.0, 0.6667, 0.4854], ["Si", 0.0, 0.1667, 0.4854], ["C", 0.1667, 0.6667, 0.4717], ["C", 0.3333, 0.0, 0.4717], ["C", 0.1667, 0.1667, 0.4717], ["C", 0.3333, 0.5, 0.4717], ["C", 0.5, 0.8333, 0.4717], ["C", 0.5, 0.3333, 0.4717], ["C", 0.6667, 0.6667, 0.4717], ["C", 0.8333, 0.0, 0.4717], ["C", 0.6667, 0.1667, 0.4717], ["C", 0.8333, 0.5, 0.4717], ["C", 0.0, 0.8333, 0.4717], ["C", 0.0, 0.3333, 0.4717], ["Si", 0.1667, 0.6667, 0.4308], ["Si", 0.3333, 0.0, 0.4308], ["Si", 0.1667, 0.1667, 0.4308], ["Si", 0.3333, 0.5, 0.4308], ["Si", 0.5, 0.8333, 0.4308], ["Si", 0.5, 0.3333, 0.4308], ["Si", 0.6667, 0.6667, 0.4308], ["Si", 0.8333, 0.0, 0.4308], ["Si", 0.6667, 0.1667, 0.4308], ["Si", 0.8333, 0.5, 0.4308], ["Si", 0.0, 0.8333, 0.4308], ["Si", 0.0, 0.3333, 0.4308], ["C", 1.0, 0.5, 0.4172], ["C", 0.1667, 0.8333, 0.4172], ["C", 0.0, 0.0, 0.4172], ["C", 0.1667, 0.3333, 0.4172], ["C", 0.3333, 0.6667, 0.4172], ["C", 0.3333, 0.1667, 0.4172], ["C", 0.5, 0.5, 0.4172], ["C", 0.6667, 0.8333, 0.4172], ["C", 0.5, 1.0, 0.4172], ["C", 0.6667, 0.3333, 0.4172], ["C", 0.8333, 0.6667, 0.4172], ["C", 0.8333, 0.1667, 0.4172], ["Si", 1.0, 0.5, 0.3761], ["Si", 0.1667, 0.8333, 0.3761], ["Si", 0.0, 0.0, 0.3761], ["Si", 0.1667, 0.3333, 0.3761], ["Si", 0.3333, 0.6667, 0.3761], ["Si", 0.3333, 0.1667, 0.3761], ["Si", 0.5, 0.5, 0.3761], ["Si", 0.6667, 0.8333, 0.3761], ["Si", 0.5, 1.0, 0.3761], ["Si", 0.6667, 0.3333, 0.3761], ["Si", 0.8333, 0.6667, 0.3761], ["Si", 0.8333, 0.1667, 0.3761], ["C", 0.1667, 0.6667, 0.3624], ["C", 0.3333, 0.0, 0.3624], ["C", 0.1667, 0.1667, 0.3624], ["C", 0.3333, 0.5, 0.3624], ["C", 0.5, 0.8333, 0.3624], ["C", 0.5, 0.3333, 0.3624], ["C", 0.6667, 0.6667, 0.3624], ["C", 0.8333, 0.0, 0.3624], ["C", 0.6667, 0.1667, 0.3624], ["C", 0.8333, 0.5, 0.3624], ["C", 0.0, 0.8333, 0.3624], ["C", 0.0, 0.3333, 0.3624], ["H", 0.1667, 0.6667, 0.3392], ["H", 0.3333, 0.0, 0.3392], ["H", 0.1667, 0.1667, 0.3392], ["H", 0.3333, 0.5, 0.3392], ["H", 0.5, 0.8333, 0.3392], ["H", 0.5, 0.3333, 0.3392], ["H", 0.6667, 0.6667, 0.3392], ["H", 0.8333, 0.0, 0.3392], ["H", 0.6667, 0.1667, 0.3392], ["H", 0.8333, 0.5, 0.3392], ["H", 0.0, 0.8333, 0.3392], ["H", 0.0, 0.3333, 0.3392], ["Si", 0.0013, 0.4991, 0.9997], ["Si", 0.1643, 0.8314, 0.0096], ["Si", 0.9976, 0.9978, 0.9994], ["Si", 0.1659, 0.336, 0.9999], ["Si", 0.3351, 0.6733, 0.9996], ["Si", 0.3276, 0.1642, 0.9994], ["Si", 0.498, 0.5023, 0.9978], ["Si", 0.6649, 0.8359, 0.9991], ["Si", 0.4994, 0.0003, 0.0004], ["Si", 0.6637, 0.3313, 0.9985], ["Si", 0.831, 0.6596, 0.0007], ["Si", 0.837, 0.1683, 0.9987], ["C", 0.1658, 0.6656, 0.0147], ["C", 0.3319, 0.0003, 0.0143], ["C", 0.1637, 0.1662, 0.0131], ["C", 0.333, 0.5034, 0.0128], ["C", 0.5002, 0.8354, 0.014], ["C", 0.4967, 0.3326, 0.0123], ["C", 0.6661, 0.6674, 0.0127], ["C", 0.8334, 0.0003, 0.0132], ["C", 0.6677, 0.1668, 0.0127], ["C", 0.8324, 0.4956, 0.0137], ["C", 0.9969, 0.8317, 0.0141], ["C", 0.9999, 0.3337, 0.0138], ["Si", 0.1664, 0.6654, 0.0558], ["Si", 0.3339, 0.0008, 0.0558], ["Si", 0.166, 0.1672, 0.0542], ["Si", 0.3339, 0.5008, 0.054], ["Si", 0.5008, 0.8335, 0.0545], ["Si", 0.4993, 0.3337, 0.0537], ["Si", 0.6657, 0.6662, 0.0539], ["Si", 0.8334, 0.0006, 0.0541], ["Si", 0.6678, 0.1668, 0.0539], ["Si", 0.8323, 0.4979, 0.0544], ["Si", 0.9985, 0.8331, 0.0557], ["Si", 0.9992, 0.3328, 0.0544], ["C", 0.1667, 0.5, 0.0682], ["C", 0.3333, 0.8333, 0.0682], ["C", 0.1667, 1.0, 0.0682], ["C", 0.3333, 0.3333, 0.0682], ["C", 0.5, 0.6667, 0.0682], ["C", 0.5, 0.1667, 0.0682], ["C", 0.6667, 0.5, 0.0682], ["C", 0.8333, 0.8333, 0.0682], ["C", 0.6667, 1.0, 0.0682], ["C", 0.8333, 0.3333, 0.0682], ["C", 0.0, 0.6667, 0.0682], ["C", 0.0, 0.1667, 0.0682], ["Si", 0.1667, 0.5, 0.1093], ["Si", 0.3333, 0.8333, 0.1093], ["Si", 0.1667, 1.0, 0.1093], ["Si", 0.3333, 0.3333, 0.1093], ["Si", 0.5, 0.6667, 0.1093], ["Si", 0.5, 0.1667, 0.1093], ["Si", 0.6667, 0.5, 0.1093], ["Si", 0.8333, 0.8333, 0.1093], ["Si", 0.6667, 1.0, 0.1093], ["Si", 0.8333, 0.3333, 0.1093], ["Si", 0.0, 0.6667, 0.1093], ["Si", 0.0, 0.1667, 0.1093], ["C", 0.1667, 0.6667, 0.123], ["C", 0.3333, 0.0, 0.123], ["C", 0.1667, 0.1667, 0.123], ["C", 0.3333, 0.5, 0.123], ["C", 0.5, 0.8333, 0.123], ["C", 0.5, 0.3333, 0.123], ["C", 0.6667, 0.6667, 0.123], ["C", 0.8333, 0.0, 0.123], ["C", 0.6667, 0.1667, 0.123], ["C", 0.8333, 0.5, 0.123], ["C", 0.0, 0.8333, 0.123], ["C", 0.0, 0.3333, 0.123], ["Si", 0.1667, 0.6667, 0.1639], ["Si", 0.3333, 0.0, 0.1639], ["Si", 0.1667, 0.1667, 0.1639], ["Si", 0.3333, 0.5, 0.1639], ["Si", 0.5, 0.8333, 0.1639], ["Si", 0.5, 0.3333, 0.1639], ["Si", 0.6667, 0.6667, 0.1639], ["Si", 0.8333, 0.0, 0.1639], ["Si", 0.6667, 0.1667, 0.1639], ["Si", 0.8333, 0.5, 0.1639], ["Si", 0.0, 0.8333, 0.1639], ["Si", 0.0, 0.3333, 0.1639], ["C", 1.0, 0.5, 0.1775], ["C", 0.1667, 0.8333, 0.1775], ["C", 0.0, 0.0, 0.1775], ["C", 0.1667, 0.3333, 0.1775], ["C", 0.3333, 0.6667, 0.1775], ["C", 0.3333, 0.1667, 0.1775], ["C", 0.5, 0.5, 0.1775], ["C", 0.6667, 0.8333, 0.1775], ["C", 0.5, 1.0, 0.1775], ["C", 0.6667, 0.3333, 0.1775], ["C", 0.8333, 0.6667, 0.1775], ["C", 0.8333, 0.1667, 0.1775], ["Si", 1.0, 0.5, 0.2186], ["Si", 0.1667, 0.8333, 0.2186], ["Si", 0.0, 0.0, 0.2186], ["Si", 0.1667, 0.3333, 0.2186], ["Si", 0.3333, 0.6667, 0.2186], ["Si", 0.3333, 0.1667, 0.2186], ["Si", 0.5, 0.5, 0.2186], ["Si", 0.6667, 0.8333, 0.2186], ["Si", 0.5, 1.0, 0.2186], ["Si", 0.6667, 0.3333, 0.2186], ["Si", 0.8333, 0.6667, 0.2186], ["Si", 0.8333, 0.1667, 0.2186], ["C", 0.1667, 0.6667, 0.2322], ["C", 0.3333, 0.0, 0.2322], ["C", 0.1667, 0.1667, 0.2322], ["C", 0.3333, 0.5, 0.2322], ["C", 0.5, 0.8333, 0.2322], ["C", 0.5, 0.3333, 0.2322], ["C", 0.6667, 0.6667, 0.2322], ["C", 0.8333, 0.0, 0.2322], ["C", 0.6667, 0.1667, 0.2322], ["C", 0.8333, 0.5, 0.2322], ["C", 0.0, 0.8333, 0.2322], ["C", 0.0, 0.3333, 0.2322], ["H", 0.1667, 0.6667, 0.2555], ["H", 0.3333, 0.0, 0.2555], ["H", 0.1667, 0.1667, 0.2555], ["H", 0.3333, 0.5, 0.2555], ["H", 0.5, 0.8333, 0.2555], ["H", 0.5, 0.3333, 0.2555], ["H", 0.6667, 0.6667, 0.2555], ["H", 0.8333, 0.0, 0.2555], ["H", 0.6667, 0.1667, 0.2555], ["H", 0.8333, 0.5, 0.2555], ["H", 0.0, 0.8333, 0.2555], ["H", 0.0, 0.3333, 0.2555], ["La", 0.4655, 0.2787, 0.6663], ["O", 0.6516, 0.2997, 0.7673], ["O", 0.4335, 0.2647, 0.7185], ["O", 0.6261, 0.4984, 0.8057], ["Sm", 0.6491, 0.0348, 0.932], ["La", 0.0288, 0.9843, 0.7954], ["O", 0.0137, 0.4951, 0.632], ["O", 0.034, 0.757, 0.7882], ["La", 0.4726, 0.073, 0.7304], ["La", 0.8466, 0.5276, 0.6639], ["O", 0.4945, 0.5058, 0.9624], ["La", 0.5691, 0.682, 0.7999], ["La", 0.0959, 0.3247, 0.6578], ["O", 0.9988, 0.1448, 0.765], ["O", 0.6685, 0.8499, 0.6307], ["O", 0.4835, 0.0034, 0.9656], ["O", 0.016, 0.9352, 0.8481], ["O", 0.634, 0.5398, 0.6859], ["La", 0.2091, 0.1777, 0.8649], ["O", 0.6893, 0.2729, 0.694], ["La", 0.0758, 0.7781, 0.7321], ["Sm", 0.5384, 0.6629, 0.6607], ["O", 0.8424, 0.6531, 0.966], ["O", 0.0079, 0.7647, 0.9146], ["La", 0.4759, 0.0512, 0.8649], ["La", 0.6172, 0.4795, 0.735], ["O", 0.0025, 0.1928, 0.8661], ["Sm", 0.0262, 0.1537, 0.9337], ["O", 0.6672, 0.329, 0.6319], ["O", 0.3263, 0.6923, 0.965], ["O", 0.924, 0.2012, 0.6923], ["O", 0.8358, 0.6787, 0.6316], ["La", 0.2603, 0.9131, 0.936], ["O", 0.1628, 0.3371, 0.9645], ["O", 0.8146, 0.9774, 0.9108], ["La", 0.2876, 0.836, 0.7959], ["O", 0.3136, 0.8148, 0.7423], ["Sm", 0.2915, 0.7801, 0.6633], ["La", 0.1941, 0.2012, 0.7298], ["La", 0.8911, 0.3238, 0.8635], ["O", 0.4332, 0.902, 0.9076], ["O", 0.6237, 0.6958, 0.851], ["La", 0.6818, 0.0816, 0.6624], ["O", 0.1673, 0.8297, 0.6297], ["O", 0.3338, 0.6414, 0.793], ["O", 0.3115, 0.1467, 0.6291], ["La", 0.1084, 0.9652, 0.6631], ["O", 0.6943, 0.074, 0.7461], ["O", 0.3713, 0.4041, 0.7642], ["O", 0.9159, 0.3405, 0.8066], ["O", 0.0233, 0.5101, 0.9648], ["Sm", 0.6372, 0.4979, 0.8578], ["Sm", 0.7201, 0.1161, 0.7958], ["O", 0.9941, 0.981, 0.9639], ["O", 0.0516, 0.5009, 0.8994], ["La", 0.857, 0.4787, 0.93], ["O", 0.4758, 0.4727, 0.6303], ["O", 0.0068, 0.943, 0.7156], ["O", 0.7027, 0.092, 0.8468], ["O", 0.8629, 0.1883, 0.6294], ["O", 0.8499, 0.1703, 0.9629], ["La", 0.4611, 0.3192, 0.9306], ["La", 0.8468, 0.5121, 0.7934], ["O", 0.3089, 0.575, 0.6847], ["O", 0.6605, 0.3312, 0.9632], ["O", 0.123, 0.4424, 0.7433], ["La", 0.3582, 0.6268, 0.7333], ["O", 0.2109, 0.2096, 0.8139], ["O", 0.2575, 0.0518, 0.7647], ["O", 0.5902, 0.8658, 0.6921], ["La", 0.2415, 0.5298, 0.9291], ["La", 0.0526, 0.7484, 0.8672], ["O", 0.2548, 0.3275, 0.9094], ["O", 0.3488, 0.0016, 0.6856], ["O", 0.4622, 0.2672, 0.8488], ["O", 0.3061, 0.0796, 0.9009], ["O", 0.2701, 0.8503, 0.8461], ["Sm", 0.4368, 0.2516, 0.796], ["O", 0.7091, 0.2375, 0.9024], ["O", 0.4856, 0.984, 0.6307], ["O", 0.6671, 0.5233, 0.9073], ["La", 0.7705, 0.7552, 0.9324], ["O", 0.4872, 0.0589, 0.8054], ["O", 0.8723, 0.5498, 0.7388], ["La", 0.7783, 0.9315, 0.7268], ["O", 0.3126, 0.1404, 0.9643], ["O", 0.347, 0.6588, 0.6292], ["La", 0.1551, 0.3782, 0.7902], ["O", 0.6613, 0.8456, 0.9639], ["O", 0.7683, 0.925, 0.8039], ["La", 0.8707, 0.3174, 0.7301], ["O", 0.858, 0.5318, 0.8477], ["O", 0.6222, 0.7069, 0.7484], ["O", 0.213, 0.2206, 0.6789], ["O", 0.0688, 0.7102, 0.6846], ["La", 0.7988, 0.9439, 0.8582], ["O", 0.0061, 0.0332, 0.6293]]}, "definitions": "The barrier for holes is the channel's valence edge less the insulator's, and that for electrons is the insulator's conduction edge less the channel's. By our own rule, the glass's valence edge passes over one filled level for every 20 anions, which in oxides usually puts it 0.2 to 0.7 eV under the highest, and with nitrogen can put it further. Its conduction edge passes over up to as many empty levels that are spread over fewer than ten atoms.", "notes_on_the_results": {"caveats": ["Half or more of this design's stacks partly crystallised, so its mean barriers aren't those of a wholly amorphous insulator."]}, "run_times": ["r²SCAN and HSE06 on the channel's crystal in our DFT code (8 atoms): 8 s on 16 vCPUs (Intel Xeon).", "melt, quench and vibrations of the glass with PET-MAD, 6 runs (90 atoms): 1,674 to 1,742 s each on 4 vCPUs (AMD EPYC).", "r²SCAN relaxation of the glass in our DFT code, 6 runs (90 atoms): 443 to 1,576 s each on 16 vCPUs (AMD EPYC, Intel Xeon).", "levels of the glass in our DFT code, once with HSE06 and twice with dielectric-dependent PBE0, 6 runs (90 atoms): 306 to 807 s each on 16 vCPUs (AMD EPYC, Intel Xeon).", "melt and quench of the insulator on the channel with PET-MAD, 10 runs (265 atoms): 685 to 6,556 s each on 16 vCPUs (AMD EPYC, Intel Xeon).", "r²SCAN relaxation of the stack in our DFT code, 10 runs (361 atoms): 287 to 1,884 s each on 16 vCPUs (AMD EPYC, Intel Xeon)."]}